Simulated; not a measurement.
{"formula": "YMo0.75Mn0.25B4", "space_group": "Pbam", "property": "random alloy", "of": {"alloy": "YMo1-xMnxB4", "x": 0.25}, "method": {"name": "r²SCAN on a special quasirandom cell of 96 atoms, at 0 K and without the entropy of mixing", "program": "The DFT code, and icet 4.0 for the arrangement", "known_error": "We have no test on such alloys, and in our tests on eight alloys of two metals, the mixing energy missed the measured or fitted one by 17 meV per atom on average, and by 48 in Cu–Au."}, "notes": ["In our tests two codes' mixing energies differed by up to 1.3 meV per atom, which here would be 0.04 eV in the interaction parameter.", "In our tests on metals, r²SCAN made strong magnets' moments 14% too large on average, and gave moments to many that have no magnetic order, which can also shift a mixing energy.", "The cell holds only 4 Mn atoms, so it is a rough stand-in for a random alloy.", "The distances are means over each shared site's 11 nearest atoms."], "values": {"mixing_energy_meV_per_atom": 19.2, "interaction_parameter_eV_per_shared_site": 0.614, "formation_energy_eV_per_atom": -0.651, "net_spin_moment_μB_per_atom": null, "mean_sizes_of_spin_moments_in_atomic_spheres_μB": {"Mn": 1.7, "Mo": 0.12}, "density_g_per_cm3": 5.82, "volume_Å3_per_atom": 10.36, "volume_above_vegards_law_percent": 0.0, "mean_nearest_neighbour_distances_Å": {"Mo–Mo": 2.48, "Mo–Mn": 2.48, "Mo–B": 2.36, "Mn–B": 2.33}}, "structure": {"cell": {"a": 5.999, "b": 11.601, "c": 3.574}, "sites": [["Y", "4g", 0.127, 0.1501, 0], [{"Mo": 0.75, "Mn": 0.25}, "4g", 0.1288, 0.4163, 0], ["B", "4h", 0.0246, 0.6928, 0.5], ["B", "4h", 0.1135, 0.5471, 0.5], ["B", "4h", 0.1347, 0.9681, 0.5], ["B", "4h", 0.2146, 0.8145, 0.5]], "relaxed_in": "r²SCAN", "starting_structure": "one between the relaxed YMoB4 and YMnB4, both begun in the structure of YMoB4, which is a measured one from the Crystallography Open Database"}, "ground_state": {"method": "r²SCAN", "program": "dft", "energy_above_hull_meV_per_atom": 19}, "notes_on_the_results": {"notes": ["The cell has no gap in r²SCAN, so HSE06 wasn't run.", "The mixing energy takes the end members on the cell's own k-points, and would be 19.2 meV per atom with them on their usual meshes. In our tests on small cells of metals, the k-points left errors of up to 4 meV per atom in the mixing energy.", "The cell's spins were started in the antiferromagnetic order that was found for YMnB4. No other start was tried, so a lower state may exist, and a real alloy's spins may be disordered. The mixing energy is taken from each end member's own lowest state, which for YMoB4 has no moments.", "The structure is the supercell's average, in YMoB4's symmetry, and the atoms lie up to 0.07 Å from its sites. A learned potential took the relaxation's first steps, and DFT finished it.", "The formation energy is relative to hcp Y (ferromagnetic in r²SCAN, unlike the real metal; the moments lower that metal by about 40 meV per Y atom), antiferromagnetic δ-Mn (lower in r²SCAN than its usual form), bcc Mo and α-rhombohedral B.", "The cell's net moment of 0.01 μB per atom doesn't count as a value, since it may depend on this one arrangement, and on how its spins were started."]}, "run_times": {"this_property": ["r²SCAN single point, 5 runs (24 atoms): from 9 s (162 k-points) to 30 s (192 k-points) on 4 vCPUs, summing to 98 s.", "r²SCAN relaxation, 2 runs (24 atoms): 12 s (72 k-points, 6 steps) and 22 s (64 k-points, 7 steps) on 4 vCPUs.", "r²SCAN single point with band energies, 3 runs (24 atoms, 135 k-points): from 16 s (bands at 7 k-points) to 47 s (bands at 128 k-points) on 4 vCPUs (Intel Xeon 6975P-C), summing to 80 s.", "The learned potential PET-OMat, first guess at the structure, which DFT may not use (24 atoms): 12 s on 4 vCPUs (AMD EPYC).", "r²SCAN single point, 2 runs (24 atoms): 14 s (162 k-points, light settings) and 17 s (48 k-points, spin-polarised) on 4 vCPUs (AMD EPYC).", "r²SCAN single point, 29 runs: from 9 s (24 atoms, 112 k-points, spin-polarised, light settings) to 8.5 min (96 atoms, 112 k-points, spin-polarised) on 16 vCPUs (AMD EPYC), summing to 20 min.", "r²SCAN relaxation, 6 runs: from 13 s (24 atoms, 180 k-points, 6 steps) to 8.7 min (96 atoms, 48 k-points, spin-polarised, 6 steps) on 16 vCPUs (AMD EPYC), summing to 11 min.", "r²SCAN single point with band energies (48 atoms, 240 k-points, bands at 159 k-points, spin-polarised): 2.4 min on 16 vCPUs (AMD EPYC).", "The learned potential PET-OMat, relaxations of the shaken end members, with the choice of their supercell (96 atoms): 53 s on 4 vCPUs (AMD EPYC).", "icet and the learned potential PET-OMat, search for a special quasirandom structure, and its relaxation to start DFT from (96 atoms): 60 s on 4 vCPUs (AMD EPYC).", "Together these used 9.5 vCPU-hours.", "Its runs, timed or not, include those on its pure end members."]}}